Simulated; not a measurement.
{"formula": "Sc2SeSBr2", "space_group": "Pmm2", "property": "band gap", "method": {"name": "HSE06, without phonons or spin–orbit coupling, but for the values that name the coupling", "program": "dft", "known_error": "In our tests on 150 semiconductors to which it gave 1 to 4 eV, HSE06 missed the measured gap by 0.3 eV on average, and was up to about 1 eV too narrow in ionic ones."}, "notes": ["In our tests on 16 gaps under 4 eV, HSE06 with the coupling was 0.2 eV narrower than measured on average, and it can be 1 eV narrower in an ionic crystal.", "Coordinates of k are in the reciprocal axes of the conventional cell."], "values": {"band_gap_eV": 2.55, "gap_type": "indirect", "valence_top_at": "Γ", "conduction_bottom_at": "zone-boundary point k = (0.5, 0, 0)", "least_direct_gap_eV": 2.68, "least_direct_gap_at": "Γ", "band_gap_with_spin_orbit_eV": 2.48}, "structure": {"cell": {"a": 3.784, "b": 5.242, "c": 7.845}, "sites": [["Sc", "1a", 0, 0, 0], ["Sc", "1d", 0.5, 0.5, 0.261], ["Se", "1b", 0, 0.5, 0.0186], ["S", "1c", 0.5, 0, 0.2235], ["Br", "1b", 0, 0.5, 0.4959], ["Br", "1c", 0.5, 0, 0.7607]], "relaxed_in": "r²SCAN+rVV10", "starting_structure": "a calculated one from the Open Quantum Materials Database"}, "ground_state": {"method": "r²SCAN+rVV10", "program": "dft", "energy_above_hull_meV_per_atom": 11, "band_gap_eV": 1.92, "magnetic_order": "none"}, "notes_on_the_results": {"notes": ["The gap with spin–orbit coupling is HSE06's, less the 0.07 eV that the coupling takes from the gap in r²SCAN on this structure."]}, "run_times": {"this_property": ["HSE06 single point with band energies (6 atoms, 72 k-points, bands at 2 k-points): 15 s on 16 vCPUs (Intel Xeon).", "r²SCAN single point, 2 runs (6 atoms): 8 s (60 k-points) and 13 s (240 k-points) on 4 vCPUs (Intel Xeon).", "r²SCAN single point with band energies, 2 runs (6 atoms, 60 k-points): 6 s (bands at 8 k-points) and 17 s (bands at 88 k-points) on 4 vCPUs (Intel Xeon).", "r²SCAN+SOC single point with band energies (6 atoms, 60 k-points, with a search for the band edges over many further k-points): 15 s on 16 vCPUs (Intel Xeon).", "Together these used 11 vCPU-minutes.", "Of these, the runs added for a study of the band edges with spin–orbit coupling (methods run: r²SCAN, r²SCAN+SOC) used 6.9 vCPU-minutes.", "A calculation may also rest on runs that weren't added for it."]}}